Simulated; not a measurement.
{"formula": "LuFeO3", "space_group": "Pnma", "property": "relaxed structure and ground state", "method": {"name": "PBE", "program": "VASP 6.6.1", "in_general": "The crystal is relaxed with density functional theory in VASP, a plane-wave PAW code, using PBE, a GGA functional, with spin. DFT starts from a learned potential's guess (PET-MAD or PET-OMat) where that lies near the starting structure, and from the starting structure too where the guess goes far. A few collinear magnetic orders are tried wherever a moment survives, and the relaxation keeps the starting symmetry unless such an order lowers it. All this is at 0 K, for perfectly ordered crystals, without zero-point energy, spin–orbit coupling, a Hubbard U or long-range dispersion forces. VASP gives the energies, forces and stresses, and our own optimiser moves the atoms and the cell, with the stress corrected for the finite cutoff."}, "structure": {"cell": {"a": 5.613, "b": 7.633, "c": 5.222}, "sites": [["Lu", "4c", 0.0749, 0.25, 0.4766], ["Fe", "4a", 0, 0, 0], ["O", "4c", 0.4536, 0.25, 0.6238], ["O", "8d", 0.192, 0.5628, 0.6912]], "relaxed_in": "PBE", "starting_structure": "a measured one from the Crystallography Open Database", "before_relaxation": {"space_group": "Pnma", "cell": {"a": 5.547, "b": 7.565, "c": 5.213}, "sites": [["Lu", "4c", 0.0715, 0.25, 0.48], ["Fe", "4a", 0, 0, 0], ["O", "4c", 0.4539, 0.25, 0.6199], ["O", "8d", 0.1929, 0.5621, 0.6893]]}}, "values": {"volume_Å3_per_atom": 11.18, "density_g_per_cm3": 8.28, "formation_energy_eV_per_atom": -2.36, "band_gap_eV": 0.58, "least_direct_gap_eV": 0.58, "magnetic_order": "antiferromagnetic", "net_spin_moment_μB_per_formula_unit": 0.0, "largest_atomic_spin_moment_μB": 3.53}, "measured": ["Measured at an unlisted temperature: a = 5.547 Å, b = 7.565 Å and c = 5.213 Å (Marezio et al., Acta Crystallographica B 26, 2008, 1970; COD 2107090). The relaxed volume is 2.3% larger. In the measured cell, the relaxed fractional coordinates put every atom within 0.03 Å of its measured place."], "notes_on_the_results": {"notes": ["Relaxed LuFeO₃: space group Pnma, 20 atoms in the primitive cell, 11.18 Å³ per atom, 8.28 g/cm³", "Neighbours: Lu has 8 O at 2.19 to 2.72 Å [1 more O at 3.21 Å]. Fe has 6 O (2 at 2.00, 2 at 2.03 and 2 at 2.05 Å) [FeO₆ octahedron]. O1 has 2 Fe at 2.03 Å and 2 Lu at 2.19 and 2.26 Å. O2 has 2 Fe at 2.00 and 2.05 Å and 3 Lu (1 at 2.25, 1 at 2.44 and 1 at 2.72 Å). The shortest Lu–Fe distance is 3.06 Å, Lu–Lu 3.67 Å and Fe–Fe 3.82 Å.", "Formation energy: −2.360 eV per atom, from hcp Lu (space group P6_3/mmc), ferromagnetic bcc Fe (space group Im-3m) and O₂ molecules.", "Magnetism: antiferromagnetic, with no net moment. Spins are opposed in all of the Fe–Fe pairs at 3.82 Å and in all at 3.83 Å. The spins form alternating (110) layers, 2.3 Å apart. The pairs that O bridges at over 140° are Fe–O–Fe at 3.83 Å (142°), all opposed. The moments within atomic spheres, whose radii are about 0.4 of each atom's shortest bond and so grow with it, are Fe ±3.53 μB.", "This is the lowest state found from 30 collinear starts. On one structure close to the final one, rougher runs with fewer k-points give the states these energies in meV per Fe, by the share of Fe–Fe pairs that are opposed: this order (all at 3.82 Å and all at 3.83 Å), −251; none at 3.82 Å and all at 3.83 Å, −164; half at 3.82 Å and half at 3.83 Å, −99; none at 3.82 Å and half at 3.83 Å, −80; parallel, 0. With each relaxed and with the full k-points, this state lies 197 meV per Fe below parallel spins. The list leaves out further states, from −61 up. In the list, the states at −164, −80 and 0 are metals.", "Band gap (PBE): 0.58 eV, direct, at the zone-boundary point k = (0, 0.5, 0.5). Here k is in the reciprocal axes of the conventional cell."]}, "run_times": {"this_calculation": ["VASP, PBE single point, 38 runs: from 72 s (20 atoms, 24 k-points, spin-polarised, light settings) to 16 min (40 atoms, 36 k-points, spin-polarised, light settings) on 32 vCPUs, summing to 3.8 h.", "The learned potential PET-OMat, finite-difference Hessian to precondition DFT's relaxation, 3 runs (20 atoms): 8 to 12 s each on 4 vCPUs (AMD EPYC), summing to 29 s.", "VASP, PBE relaxation, 3 runs (20 atoms, spin-polarised): from 8.3 min (48 k-points, 5 steps) to 23 min (96 k-points, 9 steps) on 32 vCPUs, summing to 52 min.", "VASP, PBE single point with band energies (20 atoms, 96 k-points, bands at 245 k-points, spin-polarised): 44 min on 32 vCPUs (AMD EPYC).", "Together these used 172 vCPU-hours."]}}